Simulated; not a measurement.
{"formula": "Ba4AuSn", "space_group": "C2/c", "property": "plasma frequency and Fermi velocity", "method": {"name": "r²SCAN", "program": "The DFT code and BoltzTraP2 26.3.1", "known_error": "In our tests on 28 metals, its plasma frequencies missed the measured ones by 13% in the median and were mostly too high, most of all in the magnets Fe and FeSn, at 1.7 and 2.6 times the measured."}, "notes": ["BoltzTraP2 interpolated the bands from 300 irreducible k-points. The sums over the Fermi surface are at 300 K, without spin–orbit coupling. The plasma frequency is Drude's, unscreened. All electrons are taken to have one mean free path λ, which isn't calculated. Correlations that make electrons heavier are left out.", "These are the figures of the magnetic order that is given, and can change much with that order.", "The remaining notes are on the crystal's structure and ground state.", "r²SCAN can give a metal moments that are too large, or that the real one lacks, and can choose the wrong order."], "values": {"plasma_frequency_eV": 1.34, "rms_fermi_velocity_1e5_m_per_s": 2.1, "resistivity_times_mean_free_path_1e-16_ohm_m2": 66.1, "lowest_plasma_frequency_eV": 0.84, "highest_plasma_frequency_eV": 1.69, "resistivity_times_mean_free_path_along_best_axis_1e-16_ohm_m2": 46.0, "resistivity_times_mean_free_path_along_worst_axis_1e-16_ohm_m2": 140, "spin_polarisation_of_current_percent": 1}, "structure": {"cell": {"a": 10.817, "b": 15.715, "c": 7.913, "beta": 125.92}, "sites": [["Ba", "8f", 0.1218, 0.1824, 0.0911], ["Ba", "8f", 0.2094, 0.4454, 0.2808], ["Au", "4e", 0, -0.0008, 0.25], ["Sn", "4e", 0, 0.6324, 0.25]], "relaxed_in": "r²SCAN", "starting_structure": "a calculated one from the Alexandria database"}, "ground_state": {"method": "r²SCAN", "program": "dft", "energy_above_hull_meV_per_atom": 76, "magnetic_order": "ferromagnetic"}, "notes_on_the_results": {"notes": ["The plasma frequency is 1.69 eV at 9° from c, 1.35 at 9° from the normal to the bc plane and 0.84 along b, with a root mean square of 1.34.", "The resistivity times λ is 46.0 × 10⁻¹⁶ Ω m² at 10° from c, 60.6 at 10° from the normal to the bc plane and 140 along b, with a harmonic mean of 66.1.", "The mean plasma frequency is 0.95 eV for the majority spin and 0.95 eV for the minority spin, which add in squares. In these sums the two spins have 0.40 and 0.31 states per eV and atom, with root-mean-square velocities of 1.98 and 2.25 × 10⁵ m/s. With one relaxation time, the current's spin polarisation is 1%, in favour of the majority spin."]}, "run_times": {"this_property": ["r²SCAN single point with band energies, 5 runs (12 atoms, 168 k-points, spin-polarised): from 60 s (bands at 109 k-points) to 3.8 min (bands at 320 k-points) on 16 vCPUs, summing to 8.3 min.", "BoltzTraP2, band interpolation and Boltzmann transport, 3 runs (12 atoms, 14 bands): from 4 s (48 irreducible k-points) to 5 s (300 irreducible k-points) on 4 vCPUs (AMD EPYC), summing to 13 s.", "Together these used 2.2 vCPU-hours."]}}